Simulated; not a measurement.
{"formula": "HoZn3P3", "space_group": "P6_3/mmc", "property": "band gap", "method": {"name": "HSE06, without phonons or spin–orbit coupling", "program": "our DFT code", "known_error": "In our tests on six semiconductors with 4f electrons in the core, HSE06's gap was narrower than the measured one, mostly an edge of absorption, by 0.35 eV on average and by up to 0.6."}, "notes": ["Real 4f levels can lie within the gap, and absorb light below it.", "The remaining notes are on the crystal's structure and ground state.", "Ho is calculated as trivalent, with its 4f electrons held in the core, so their moment and levels are left out. Its PAW file is pslibrary's, regenerated with an added f projector that was set by agreement with VASP."], "values": {"band_gap_eV": 0.79, "gap_type": "indirect", "valence_top_at": "Γ", "conduction_bottom_at": "M", "least_direct_gap_eV": 1.99, "least_direct_gap_at": "Γ"}, "structure": {"cell": {"a": 3.963, "c": 19.732}, "sites": [["Ho", "2a", 0, 0, 0], ["Zn", "2c", "1/3", "2/3", 0.25], ["Zn", "4f", "1/3", "2/3", 0.6286], ["P", "2d", "1/3", "2/3", 0.75], ["P", "4f", "1/3", "2/3", 0.084]], "relaxed_in": "r²SCAN", "starting_structure": "a calculated one from the Materials Project"}, "ground_state": {"method": "r²SCAN", "program": "our DFT code", "energy_above_hull_meV_per_atom": 0, "band_gap_eV": 0.45, "magnetic_order_without_4f_moments": "none"}, "run_times": {"this_property": ["Our DFT code, HSE06 single point with band energies (14 atoms, 98 k-points, bands at 3 k-points): 1.9 min on 16 vCPUs (AMD EPYC)."]}}